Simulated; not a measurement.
{"formula": "Ti2CrPtN", "space_group": "P4/mmm", "property": "relaxed structure and formation energy", "method": {"name": "r²SCAN", "program": "dft", "known_error": "On magnetic metals in our tests, it missed measured formation enthalpies by 0.08 eV per atom and volumes by 2% on average. Its competing phases and elements may have used any of our builds. Put on one zero, their energies agreed within 0.13 meV per atom in nine of ten, but about one magnetic run in fifty ended in another state."}, "notes": ["A learned potential took the relaxation's first steps, and DFT finished it. No distortion of lower symmetry was looked for, except any that an order of spins or orbitals brings, so the crystal may be unstable against one.", "The values with spin–orbit coupling rest on a further run, with no atom moved and the spins started along c. All the others leave it out.", "The hull is built from a list of measured and predicted phases of these elements, in the same method. Most of those were relaxed by a learned potential and then loosely by DFT, which in a few left the potential's cell as it was.", "In our tests the cohesive energies of 22 transition metals missed by 0.4 eV per atom on average, and a compound carries its elements' errors in proportion.", "The states at the Fermi level are averaged over about 0.1 eV.", "Our list of phases has no other structure of this formula, so none was compared.", "r²SCAN can give a metal moments that are too large, or that the real one lacks, and can choose the wrong order.", "r²SCAN puts the magnetic metals Cr, Fe and Co too low in energy beside many of their compounds, so this crystal's energy above the hull may be too high."], "caution": "Some of these results are doubtful; see the notes after them.", "structure": {"cell": {"a": 4.088, "c": 3.918}, "sites": [["Ti", "2e", 0, 0.5, 0.5], ["Cr", "1a", 0, 0, 0], ["Pt", "1c", 0.5, 0.5, 0], ["N", "1b", 0, 0, 0.5]], "relaxed_in": "r²SCAN", "before_relaxation": {"source": "a calculated one from the Alexandria database", "space_group": "P4/mmm", "cell": {"a": 4.107, "c": 3.861}, "sites": [["Ti", "2e", 0, 0.5, 0.5], ["Cr", "1a", 0, 0, 0], ["Pt", "1c", 0.5, 0.5, 0], ["N", "1b", 0, 0, 0.5]]}}, "values": {"formation_energy_eV_per_atom": -1.12, "energy_above_hull_meV_per_atom": 61, "cohesive_energy_eV_per_atom": 5.78, "band_gap_eV": 0.0, "states_at_fermi_level_per_eV_per_atom": 0.52, "unenhanced_sommerfeld_coefficient_mJ_per_K2_per_mol_of_atoms": 1.22, "density_g_per_cm3": 9.05, "volume_Å3_per_atom": 13.09, "magnetic_order": "antiferromagnetic", "kind_of_order_is_decided_in_this_method": true, "net_moment_μB_per_formula_unit": 0.0, "formation_energy_with_spin_orbit_eV_per_atom": -1.118, "band_gap_with_spin_orbit_eV": 0.0, "states_at_fermi_level_with_spin_orbit_per_eV_per_atom": 0.52, "dimensions_of_bonding": 3, "is_polar": false, "nearest_neighbours_Å": {"Cr–N": 1.96, "Ti–N": 2.04, "Ti–Pt": 2.83}, "neighbours": {"Ti": "2 N at 2.04 Å (180° apart), 4 Cr at 2.83 Å, 4 Pt at 2.83 Å and 4 Ti at 2.89 Å", "Cr": "2 N at 1.96 Å (180° apart), 8 Ti at 2.83 Å and 4 Pt at 2.89 Å", "Pt": "8 Ti at 2.83 Å and 4 Cr at 2.89 Å [cuboctahedron]", "N": "2 Cr at 1.96 Å and 4 Ti at 2.04 Å [NCr₂Ti₄ octahedron]"}, "shortest_distances_of_other_pairs_Å": {"Cr–Cr": 3.92, "Pt–Pt": 3.92}, "lowest_mixture_of_other_formulas": [{"formula": "Ti6N5", "space_group": "C2/m", "share_of_atoms": 0.44, "formation_energy_eV_per_atom": -1.854, "structure_is_from": "Alexandria"}, {"formula": "TiPt", "space_group": "P2_1/m", "share_of_atoms": 0.2, "formation_energy_eV_per_atom": -1.005, "structure_is_by_analogy": true}, {"formula": "Cr", "share_of_atoms": 0.2}, {"formula": "Ti3Pt5", "space_group": "Ibam", "share_of_atoms": 0.16, "formation_energy_eV_per_atom": -1.021, "structure_is_from": "the Materials Project"}], "energy_above_that_mixture_meV_per_atom": 61}, "notes_on_the_results": {"notes": ["The formation energy is relative to ω-Ti (lower in r²SCAN than its usual form), antiferromagnetic bcc Cr, fcc Pt and N₂ molecules.", "In its magnetic order, a distortion strains the crystal by up to 0.4%, which is averaged out in the structure that is given."]}, "run_times": {"relaxation_and_ground_state": ["The learned potential PET-OMat, first guess at the structure, which DFT may not use (5 atoms): 9 s on 4 vCPUs (AMD EPYC).", "r²SCAN single point, 13 runs: from 5 s (5 atoms, 128 k-points, spin-polarised) to 30 s (10 atoms, 320 k-points, spin-polarised, light settings) on 4 vCPUs, summing to 2.9 min.", "r²SCAN single point, 2 runs (spin-polarised): 9 s (10 atoms, 700 k-points) and 11 s (20 atoms, 180 k-points, light settings) on 16 vCPUs.", "r²SCAN relaxation (5 atoms, 588 k-points, spin-polarised, 5 steps): 27 s on 4 vCPUs (Intel Xeon).", "r²SCAN relaxation (10 atoms, 300 k-points, spin-polarised, 5 steps): 11 s on 16 vCPUs (AMD EPYC).", "r²SCAN single point with band energies (10 atoms, 700 k-points, bands at 274 k-points, spin-polarised): 16 s on 16 vCPUs (AMD EPYC).", "r²SCAN single point with density of states (10 atoms, 175 k-points, 1,400-point k-mesh for the density of states, spin-polarised): 9 s on 16 vCPUs (AMD EPYC).", "r²SCAN+SOC single point with density of states (10 atoms, 175 k-points, 1,400-point k-mesh for the density of states): 33 s on 16 vCPUs (AMD EPYC).", "Together these used 38 vCPU-minutes."]}}